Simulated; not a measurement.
{"series": "added S, on bare 4H-SiC(11-20)", "what_changes": "the coverage", "about": "These values are gathered from the members' own records, and the series may have further members that aren't given here. A pair of members is compared in the methods that have both. The methods disagree on it if two put it in opposite orders, each by more than any stated margin, and it's otherwise too close to tell if one is within that margin. Signs are counted likewise. A percentage is null where the mean size is within the margin. Agreement between methods doesn't show that they're right.", "quantities": [{"quantity": "the mean energy of 1/2 S₂(g) → S(surface), in eV", "methods_and_checks": ["r²SCAN+rVV10, on the lowest structures that a search on learned potentials and DFT's relaxations found. A mean or a change counts from the starting surface. RPBE, rev-vdW-DF2 and HSE06 are single points on the r²SCAN+rVV10 structures and lattice, and of those only rev-vdW-DF2 has dispersion. The cell keeps the untreated lattice, so a modified layer can be strained. Energies have no zero-point, thermal or spin–orbit terms, and none is a barrier. Against measurements, r²SCAN+rVV10 overbound atoms on metals by a mean 12% of their bonds (28% for halogens), where RPBE erred by 5%, and its shifts of levels were off by 38%. Both missed our marks. No binding energy was checked on a semiconductor."], "members": [{"member": "0.9 per nm², or 1/2 for each (1×1) cell of the unreconstructed face", "note": "The added atoms lie on the surface, and break none of its back bonds.", "r²SCAN+rVV10": -2.1, "RPBE": -1.73, "rev-vdW-DF2": -2.19, "HSE06": -1.96}, {"member": "3.7 per nm², or 2 for each (1×1) cell of the unreconstructed face", "note": "The added atoms lie on the surface, and break none of its back bonds.", "r²SCAN+rVV10": -2.35, "RPBE": -1.96, "rev-vdW-DF2": -2.41, "HSE06": -2.22}, {"member": "7.5 per nm², or 4 for each (1×1) cell of the unreconstructed face", "note": "The added atoms lie on the surface, and break none of its back bonds.", "r²SCAN+rVV10": -2.19, "RPBE": -1.74, "rev-vdW-DF2": -2.25, "HSE06": -2.04}, {"member": "14.9 per nm², or 8 for each (1×1) cell of the unreconstructed face", "note": "Back bonds broken in the cell: 15. Added atoms that lie beneath a neighbour: 4. Atoms other than H, N, O, S and halogens that lie over 1.2 Å from the starting places that they best match: 5 C (up to 6.8 Å; 4 lifted by over 1.5 Å, and at most 4.2) and 2 Si (up to 5.9 Å; 2 lifted by over 1.5 Å, and at most 4.0). New bonds among the surface's own atoms: 3 C–C.", "r²SCAN+rVV10": -1.41, "RPBE": -0.98, "rev-vdW-DF2": -1.39, "HSE06": -1.27}], "agreement": {"margin": 0.03, "all methods": {"on_each_member's_sign": {"agree": 4, "disagree": 0}, "on_each_pair's_order": {"agree": 5, "disagree": 0, "too_close_to_tell": 1}}, "RPBE against r²SCAN+rVV10": {"on_each_member's_sign": {"agree": 4, "disagree": 0}, "on_each_pair's_order": {"agree": 5, "disagree": 0, "too_close_to_tell": 1}, "mean_difference": 0.41, "mean_absolute_difference_as_percent_of_the_mean_size": 20.4, "mean_absolute_difference_in_changes_between_members_as_percent_of_their_mean_size": 9.6}, "rev-vdW-DF2 against r²SCAN+rVV10": {"on_each_member's_sign": {"agree": 4, "disagree": 0}, "on_each_pair's_order": {"agree": 6, "disagree": 0}, "mean_difference": -0.0475, "mean_absolute_difference_as_percent_of_the_mean_size": 2.9, "mean_absolute_difference_in_changes_between_members_as_percent_of_their_mean_size": 11.3}, "HSE06 against r²SCAN+rVV10": {"on_each_member's_sign": {"agree": 4, "disagree": 0}, "on_each_pair's_order": {"agree": 6, "disagree": 0}, "mean_difference": 0.14, "mean_absolute_difference_as_percent_of_the_mean_size": 7.0, "mean_absolute_difference_in_changes_between_members_as_percent_of_their_mean_size": 2.1}}}, {"quantity": "the rise of the vacuum level over the slab's inside, in eV", "methods_and_checks": [{"for": ["0.9 per nm², or 1/2 for each (1×1) cell of the unreconstructed face", "3.7 per nm², or 2 for each (1×1) cell of the unreconstructed face", "7.5 per nm², or 4 for each (1×1) cell of the unreconstructed face"], "about": "r²SCAN+rVV10, on the lowest structures that a search on learned potentials and DFT's relaxations found. A mean or a change counts from the starting surface. RPBE, rev-vdW-DF2 and HSE06 are single points on the r²SCAN+rVV10 structures and lattice, and of those only rev-vdW-DF2 has dispersion. The cell keeps the untreated lattice, so a modified layer can be strained. Energies have no zero-point, thermal or spin–orbit terms, and none is a barrier. Against measurements, r²SCAN+rVV10 overbound atoms on metals by a mean 12% of their bonds (28% for halogens), where RPBE erred by 5%, and its shifts of levels were off by 38%. Both missed our marks. No binding energy was checked on a semiconductor."}, {"for": ["14.9 per nm², or 8 for each (1×1) cell of the unreconstructed face"], "about": "r²SCAN+rVV10, on the lowest structures that a search on learned potentials and DFT's relaxations found. A mean or a change counts from the starting surface. RPBE, rev-vdW-DF2 and HSE06 are single points on the r²SCAN+rVV10 structures and lattice, and of those only rev-vdW-DF2 has dispersion. The cell keeps the untreated lattice, so a modified layer can be strained. Energies have no zero-point, thermal or spin–orbit terms, and none is a barrier. Against measurements, r²SCAN+rVV10 overbound atoms on metals by a mean 12% of their bonds (28% for halogens), where RPBE erred by 5%, and its shifts of levels were off by 38%. Both missed our marks. No binding energy was checked on a semiconductor. A rebuilt layer's shift of levels depends on the structure that its search ended in, which all the methods share. In 76 such layers a second search moved it by a mean 22% (0.24 eV) in r²SCAN+rVV10, and by up to 2 eV, with a change of sign. It moved 78 plain overlayers' shifts by a mean 4%, and seven of those by 0.05 to 0.5 eV."}], "members": [{"member": "0.9 per nm², or 1/2 for each (1×1) cell of the unreconstructed face", "r²SCAN+rVV10": 0.05, "RPBE": 0.04, "rev-vdW-DF2": 0.03, "HSE06": 0.06}, {"member": "3.7 per nm², or 2 for each (1×1) cell of the unreconstructed face", "r²SCAN+rVV10": -0.02, "RPBE": -0.02, "rev-vdW-DF2": -0.06, "HSE06": 0.01}, {"member": "7.5 per nm², or 4 for each (1×1) cell of the unreconstructed face", "r²SCAN+rVV10": 0.29, "RPBE": 0.25, "rev-vdW-DF2": 0.21, "HSE06": 0.33}, {"member": "14.9 per nm², or 8 for each (1×1) cell of the unreconstructed face", "r²SCAN+rVV10": 0.43, "RPBE": 0.39, "rev-vdW-DF2": 0.27, "HSE06": 0.53}], "agreement": {"margin": 0.03, "all methods": {"on_each_member's_sign": {"agree": 2, "disagree": 0, "too_close_to_tell": 2}, "on_each_pair's_order": {"agree": 6, "disagree": 0}}, "RPBE against r²SCAN+rVV10": {"on_each_member's_sign": {"agree": 3, "disagree": 0, "too_close_to_tell": 1}, "on_each_pair's_order": {"agree": 6, "disagree": 0}, "mean_difference": -0.0225, "mean_absolute_difference_as_percent_of_the_mean_size": 11.4, "mean_absolute_difference_in_changes_between_members_as_percent_of_their_mean_size": 9.4}, "rev-vdW-DF2 against r²SCAN+rVV10": {"on_each_member's_sign": {"agree": 2, "disagree": 0, "too_close_to_tell": 2}, "on_each_pair's_order": {"agree": 6, "disagree": 0}, "mean_difference": -0.075, "mean_absolute_difference_as_percent_of_the_mean_size": 38.0, "mean_absolute_difference_in_changes_between_members_as_percent_of_their_mean_size": 28.9}, "HSE06 against r²SCAN+rVV10": {"on_each_member's_sign": {"agree": 3, "disagree": 0, "too_close_to_tell": 1}, "on_each_pair's_order": {"agree": 6, "disagree": 0}, "mean_difference": 0.045, "mean_absolute_difference_as_percent_of_the_mean_size": 22.8, "mean_absolute_difference_in_changes_between_members_as_percent_of_their_mean_size": 17.6}}}, {"quantity": "the energy to take off Si(g), in eV", "methods_and_checks": ["r²SCAN+rVV10. Each value is one local removal from the lowest structure that a search found, with ligands from within 5 Å. What stays behind was only relaxed, so a value is an upper bound, and can jump by several eV between members with the atom that was within reach and how well its hole heals. All the methods share those structures, so their agreement doesn't make such a jump a trend in etching. None has been checked against a measurement. RPBE, rev-vdW-DF2 and HSE06 are single points on the r²SCAN+rVV10 structures and lattice, and of those only rev-vdW-DF2 has dispersion. The cell keeps the untreated lattice, so a modified layer can be strained. Energies have no zero-point, thermal or spin–orbit terms, and none is a barrier."], "members": [{"member": "0.9 per nm², or 1/2 for each (1×1) cell of the unreconstructed face", "note": "Bonds cut: 3 C–Si and 1 Si–S.", "r²SCAN+rVV10": 8.01, "RPBE": 6.8, "rev-vdW-DF2": 7.41, "HSE06": 7.93}, {"member": "3.7 per nm², or 2 for each (1×1) cell of the unreconstructed face", "note": "Bonds cut: 3 C–Si and 1 Si–S.", "r²SCAN+rVV10": 8.48, "RPBE": 7.46, "rev-vdW-DF2": 8.04, "HSE06": 8.16}, {"member": "7.5 per nm², or 4 for each (1×1) cell of the unreconstructed face", "note": "Bonds cut: 3 C–Si and 1 Si–S.", "r²SCAN+rVV10": 8.15, "RPBE": 7.3, "rev-vdW-DF2": 7.87, "HSE06": 7.89}, {"member": "14.9 per nm², or 8 for each (1×1) cell of the unreconstructed face", "note": "Bonds cut: 4 Si–S.", "r²SCAN+rVV10": 5.97, "RPBE": 4.86, "rev-vdW-DF2": 5.41, "HSE06": 5.72}], "agreement": {"margin": 0.03, "all methods": {"on_each_member's_sign": {"agree": 4, "disagree": 0}, "on_each_pair's_order": {"agree": 5, "disagree": 1}}, "RPBE against r²SCAN+rVV10": {"on_each_member's_sign": {"agree": 4, "disagree": 0}, "on_each_pair's_order": {"agree": 6, "disagree": 0}, "mean_difference": -1.05, "mean_absolute_difference_as_percent_of_the_mean_size": 13.7, "mean_absolute_difference_in_changes_between_members_as_percent_of_their_mean_size": 15.3}, "rev-vdW-DF2 against r²SCAN+rVV10": {"on_each_member's_sign": {"agree": 4, "disagree": 0}, "on_each_pair's_order": {"agree": 6, "disagree": 0}, "mean_difference": -0.47, "mean_absolute_difference_as_percent_of_the_mean_size": 6.1, "mean_absolute_difference_in_changes_between_members_as_percent_of_their_mean_size": 14.1}, "HSE06 against r²SCAN+rVV10": {"on_each_member's_sign": {"agree": 4, "disagree": 0}, "on_each_pair's_order": {"agree": 5, "disagree": 1}, "mean_difference": -0.228, "mean_absolute_difference_as_percent_of_the_mean_size": 3.0, "mean_absolute_difference_in_changes_between_members_as_percent_of_their_mean_size": 9.5}}}, {"quantity": "the energy to take off SiS(g), in eV", "methods_and_checks": ["r²SCAN+rVV10. Each value is one local removal from the lowest structure that a search found, with ligands from within 5 Å. What stays behind was only relaxed, so a value is an upper bound, and can jump by several eV between members with the atom that was within reach and how well its hole heals. All the methods share those structures, so their agreement doesn't make such a jump a trend in etching. None has been checked against a measurement. RPBE, rev-vdW-DF2 and HSE06 are single points on the r²SCAN+rVV10 structures and lattice, and of those only rev-vdW-DF2 has dispersion. The cell keeps the untreated lattice, so a modified layer can be strained. Energies have no zero-point, thermal or spin–orbit terms, and none is a barrier."], "members": [{"member": "0.9 per nm², or 1/2 for each (1×1) cell of the unreconstructed face", "note": "Bonds cut: 3 C–Si, 1 Si–S and 1 C–S. It had none of its 1 ligand, and took 1 from other atoms.", "r²SCAN+rVV10": 5.28, "RPBE": 3.82, "rev-vdW-DF2": 4.75, "HSE06": 5.07}, {"member": "3.7 per nm², or 2 for each (1×1) cell of the unreconstructed face", "note": "Bonds cut: 3 C–Si, 1 Si–S and 1 C–S. It had none of its 1 ligand, and took 1 from other atoms.", "r²SCAN+rVV10": 6.25, "RPBE": 4.56, "rev-vdW-DF2": 5.47, "HSE06": 5.81}, {"member": "7.5 per nm², or 4 for each (1×1) cell of the unreconstructed face", "note": "Bonds cut: 3 C–Si and 1 C–S. It had 1 of its 1 ligand already.", "r²SCAN+rVV10": 5.91, "RPBE": 4.3, "rev-vdW-DF2": 5.49, "HSE06": 5.45}, {"member": "14.9 per nm², or 8 for each (1×1) cell of the unreconstructed face", "note": "Bonds cut: 4 Si–S. It had 1 of its 1 ligand already.", "r²SCAN+rVV10": 4.93, "RPBE": 3.21, "rev-vdW-DF2": 4.24, "HSE06": 4.57}], "agreement": {"margin": 0.03, "all methods": {"on_each_member's_sign": {"agree": 4, "disagree": 0}, "on_each_pair's_order": {"agree": 5, "disagree": 0, "too_close_to_tell": 1}}, "RPBE against r²SCAN+rVV10": {"on_each_member's_sign": {"agree": 4, "disagree": 0}, "on_each_pair's_order": {"agree": 6, "disagree": 0}, "mean_difference": -1.62, "mean_absolute_difference_as_percent_of_the_mean_size": 29.0, "mean_absolute_difference_in_changes_between_members_as_percent_of_their_mean_size": 18.7}, "rev-vdW-DF2 against r²SCAN+rVV10": {"on_each_member's_sign": {"agree": 4, "disagree": 0}, "on_each_pair's_order": {"agree": 5, "disagree": 0, "too_close_to_tell": 1}, "mean_difference": -0.605, "mean_absolute_difference_as_percent_of_the_mean_size": 10.8, "mean_absolute_difference_in_changes_between_members_as_percent_of_their_mean_size": 27.0}, "HSE06 against r²SCAN+rVV10": {"on_each_member's_sign": {"agree": 4, "disagree": 0}, "on_each_pair's_order": {"agree": 6, "disagree": 0}, "mean_difference": -0.367, "mean_absolute_difference_as_percent_of_the_mean_size": 6.6, "mean_absolute_difference_in_changes_between_members_as_percent_of_their_mean_size": 18.1}}}, {"quantity": "the mean energy of H₂S(g) → S(surface) + H₂(g), with the RPA, in eV", "methods_and_checks": ["r²SCAN+rVV10, as for the other mean energy. The RPA is exact exchange and the random-phase approximation's correlation on PBEsol's orbitals, in the DFT code, as single points without spin on the r²SCAN+rVV10 structures, and rSE adds renormalised single excitations. The slabs have one shifted k-point, or 2×2 where that needed a large correction, and 10 Å or more of vacuum, and the response a cutoff of 200 eV, with the DFT code's own corrections for the mesh and that cutoff. A 2×2 mesh moved three such energies by at most 2%, and six with large corrections by 1 to 22% (about 0.02 eV at most). 400 eV moved three on Si(100) by about 1%. These values haven't been checked against measurements."], "members": [{"member": "0.9 per nm², or 1/2 for each (1×1) cell of the unreconstructed face", "r²SCAN+rVV10": -1.28, "RPA": -1.23, "RPA+rSE": -1.36}, {"member": "3.7 per nm², or 2 for each (1×1) cell of the unreconstructed face", "r²SCAN+rVV10": -1.54, "RPA": -1.47, "RPA+rSE": -1.58}, {"member": "7.5 per nm², or 4 for each (1×1) cell of the unreconstructed face", "r²SCAN+rVV10": -1.37, "RPA": -1.32, "RPA+rSE": -1.44}], "agreement": {"margin": 0.03, "all methods": {"on_each_member's_sign": {"agree": 3, "disagree": 0}, "on_each_pair's_order": {"agree": 3, "disagree": 0}}, "RPA against r²SCAN+rVV10": {"on_each_member's_sign": {"agree": 3, "disagree": 0}, "on_each_pair's_order": {"agree": 3, "disagree": 0}, "mean_difference": 0.0567, "mean_absolute_difference_as_percent_of_the_mean_size": 4.1, "mean_absolute_difference_in_changes_between_members_as_percent_of_their_mean_size": 7.7}, "RPA+rSE against r²SCAN+rVV10": {"on_each_member's_sign": {"agree": 3, "disagree": 0}, "on_each_pair's_order": {"agree": 3, "disagree": 0}, "mean_difference": -0.0633, "mean_absolute_difference_as_percent_of_the_mean_size": 4.5, "mean_absolute_difference_in_changes_between_members_as_percent_of_their_mean_size": 15.4}}}, {"quantity": "the energy to take off CS₂(g), in eV", "methods_and_checks": ["r²SCAN+rVV10. Each value is one local removal from the lowest structure that a search found, with ligands from within 5 Å. What stays behind was only relaxed, so a value is an upper bound, and can jump by several eV between members with the atom that was within reach and how well its hole heals. All the methods share those structures, so their agreement doesn't make such a jump a trend in etching. None has been checked against a measurement. RPBE, rev-vdW-DF2 and HSE06 are single points on the r²SCAN+rVV10 structures and lattice, and of those only rev-vdW-DF2 has dispersion. The cell keeps the untreated lattice, so a modified layer can be strained. Energies have no zero-point, thermal or spin–orbit terms, and none is a barrier."], "members": [{"member": "3.7 per nm², or 2 for each (1×1) cell of the unreconstructed face", "note": "Bonds cut: 3 C–Si, 3 Si–S and 2 C–S. It had none of its 2 ligands, and took 2 from other atoms.", "r²SCAN+rVV10": 5.59, "RPBE": 4.09, "rev-vdW-DF2": 5.33, "HSE06": 5.28}, {"member": "7.5 per nm², or 4 for each (1×1) cell of the unreconstructed face", "note": "Bonds cut: 3 C–Si, 2 Si–S and 1 C–S. It had 1 of its 2 ligands, and took 1 from other atoms.", "r²SCAN+rVV10": 4.47, "RPBE": 2.73, "rev-vdW-DF2": 4.25, "HSE06": 4.07}, {"member": "14.9 per nm², or 8 for each (1×1) cell of the unreconstructed face", "note": "Bonds cut: 1 C–C and 2 Si–S. It had 2 of its 2 ligands already. Its own record lists a doubt.", "r²SCAN+rVV10": 3.26, "RPBE": 1.85, "rev-vdW-DF2": 2.83, "HSE06": 3.14}], "agreement": {"margin": 0.03, "all methods": {"on_each_member's_sign": {"agree": 3, "disagree": 0}, "on_each_pair's_order": {"agree": 3, "disagree": 0}}, "RPBE against r²SCAN+rVV10": {"on_each_member's_sign": {"agree": 3, "disagree": 0}, "on_each_pair's_order": {"agree": 3, "disagree": 0}, "mean_difference": -1.55, "mean_absolute_difference_as_percent_of_the_mean_size": 34.9, "mean_absolute_difference_in_changes_between_members_as_percent_of_their_mean_size": 14.2}, "rev-vdW-DF2 against r²SCAN+rVV10": {"on_each_member's_sign": {"agree": 3, "disagree": 0}, "on_each_pair's_order": {"agree": 3, "disagree": 0}, "mean_difference": -0.303, "mean_absolute_difference_as_percent_of_the_mean_size": 6.8, "mean_absolute_difference_in_changes_between_members_as_percent_of_their_mean_size": 9.0}, "HSE06 against r²SCAN+rVV10": {"on_each_member's_sign": {"agree": 3, "disagree": 0}, "on_each_pair's_order": {"agree": 3, "disagree": 0}, "mean_difference": -0.277, "mean_absolute_difference_as_percent_of_the_mean_size": 6.2, "mean_absolute_difference_in_changes_between_members_as_percent_of_their_mean_size": 12.0}}}]}